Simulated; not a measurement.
{"series": "The Σ57 (558)[1-10] symmetric tilt boundary in bcc crystals", "what_changes": "the crystal", "about": "These values are gathered from the members' own records, and the series may have further members that aren't given here. A pair of members is compared in the methods that have both. The methods disagree on it if two put it in opposite orders, each by more than any stated margin, and it's otherwise too close to tell if one is within that margin. Signs are counted likewise. A percentage is null where the mean size is within the margin. Agreement between methods doesn't show that they're right.", "quantities": [{"quantity": "the boundary's energy, in J/m²", "methods_and_checks": ["DFT at 0 K in the DFT code, on the lowest form that a search with potentials found, but for any that was set aside. r²SCAN relaxed it, and PBEsol and RPBE are single points, scaled to their own bulk volumes. The parted faces keep the boundary's repeat, with no larger reconstruction, and may keep part of the boundary. This sort missed its lab check, of clean boundaries in metals. The median of three of our higher-energy boundaries stood for a polycrystal. The energies were measured hot, and ours are at 0 K. Works of separation are unchecked."], "members": [{"member": "Mo", "r²SCAN": 1.751, "PBEsol": 1.701, "RPBE": 1.562}, {"member": "Nb", "note": "The grains are distorted even in their middles (an atom's neighbours lie up to 0.13 Å from their places), so the two boundaries interact. ", "r²SCAN": 0.798, "PBEsol": 0.872, "RPBE": 0.783}, {"member": "Ta", "note": "The grains are distorted even in their middles (an atom's neighbours lie up to 0.18 Å from their places), so the two boundaries interact. ", "r²SCAN": 1.055, "PBEsol": 1.081, "RPBE": 0.988}, {"member": "W", "r²SCAN": 2.291, "PBEsol": 2.185, "RPBE": 2.037}], "agreement": {"margin": 0.02, "all methods": {"on_each_member's_sign": {"agree": 4, "disagree": 0}, "on_each_pair's_order": {"agree": 6, "disagree": 0}}, "PBEsol against r²SCAN": {"on_each_member's_sign": {"agree": 4, "disagree": 0}, "on_each_pair's_order": {"agree": 6, "disagree": 0}, "mean_difference": -0.014, "mean_absolute_difference_as_percent_of_the_mean_size": 4.3, "mean_absolute_difference_in_changes_between_members_as_percent_of_their_mean_size": 11.9}, "RPBE against r²SCAN": {"on_each_member's_sign": {"agree": 4, "disagree": 0}, "on_each_pair's_order": {"agree": 6, "disagree": 0}, "mean_difference": -0.131, "mean_absolute_difference_as_percent_of_the_mean_size": 8.9, "mean_absolute_difference_in_changes_between_members_as_percent_of_their_mean_size": 16.2}}}, {"quantity": "the work of separation, in J/m²", "methods_and_checks": ["DFT at 0 K in the DFT code, on the lowest form that a search with potentials found, but for any that was set aside. r²SCAN relaxed it, and PBEsol and RPBE are single points, scaled to their own bulk volumes. The parted faces keep the boundary's repeat, with no larger reconstruction, and may keep part of the boundary. This sort missed its lab check, of clean boundaries in metals. The median of three of our higher-energy boundaries stood for a polycrystal. The energies were measured hot, and ours are at 0 K. Works of separation are unchecked."], "members": [{"member": "Mo", "r²SCAN": 4.72, "PBEsol": 5.02, "RPBE": 4.07}, {"member": "Nb", "note": "The grains are distorted even in their middles (an atom's neighbours lie up to 0.13 Å from their places), so the two boundaries interact. ", "r²SCAN": 4.28, "PBEsol": 4.46, "RPBE": 3.67}, {"member": "Ta", "note": "The grains are distorted even in their middles (an atom's neighbours lie up to 0.18 Å from their places), so the two boundaries interact. ", "r²SCAN": 4.84, "PBEsol": 4.91, "RPBE": 4.16}, {"member": "W", "r²SCAN": 5.45, "PBEsol": 5.66, "RPBE": 4.75}], "agreement": {"margin": 0.04, "all methods": {"on_each_member's_sign": {"agree": 4, "disagree": 0}, "on_each_pair's_order": {"agree": 5, "disagree": 1}}, "PBEsol against r²SCAN": {"on_each_member's_sign": {"agree": 4, "disagree": 0}, "on_each_pair's_order": {"agree": 5, "disagree": 1}, "mean_difference": 0.19, "mean_absolute_difference_as_percent_of_the_mean_size": 3.9, "mean_absolute_difference_in_changes_between_members_as_percent_of_their_mean_size": 19.8}, "RPBE against r²SCAN": {"on_each_member's_sign": {"agree": 4, "disagree": 0}, "on_each_pair's_order": {"agree": 6, "disagree": 0}, "mean_difference": -0.66, "mean_absolute_difference_as_percent_of_the_mean_size": 13.7, "mean_absolute_difference_in_changes_between_members_as_percent_of_their_mean_size": 8.3}}}, {"quantity": "the excess volume, in Å³/Å²", "methods_and_checks": ["DFT at 0 K in the DFT code, on the lowest form that a search with potentials found, but for any that was set aside. r²SCAN relaxed it, and PBEsol and RPBE are single points, scaled to their own bulk volumes. The parted faces keep the boundary's repeat, with no larger reconstruction, and may keep part of the boundary. This sort missed its lab check, of clean boundaries in metals. The median of three of our higher-energy boundaries stood for a polycrystal. The energies were measured hot, and ours are at 0 K. Works of separation are unchecked."], "members": [{"member": "Mo", "r²SCAN": 0.15}, {"member": "Nb", "note": "The grains are distorted even in their middles (an atom's neighbours lie up to 0.13 Å from their places), so the two boundaries interact. ", "r²SCAN": 0.06}, {"member": "Ta", "note": "The grains are distorted even in their middles (an atom's neighbours lie up to 0.18 Å from their places), so the two boundaries interact. ", "r²SCAN": 0.06}, {"member": "W", "r²SCAN": 0.21}]}]}